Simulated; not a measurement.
{"formula": "GaV2Te4", "space_group": "C2/m", "property": "orbital make-up of the electronic states", "method": {"name": "r²SCAN+rVV10, with Löwdin's projections of the states", "program": "our DFT code", "known_error": "In our tests on 61 crystals, our DFT code and VASP agreed within 0.05 eV on a centre and 1 point on a share nine times in ten, but another choice of orbitals often changes a share by 10 to 60% of itself, and typically moves a centre by 0.1 eV, or by 0.3 for an early metal's d and 0.7 for a metal's p."}, "notes": ["Our DFT code projects the states on free atoms' orbitals, made orthogonal by Löwdin's method, and our own script averages over energy, so counts and shares are approximate.", "A shell's centre is the mean energy of the middle 80% of its filled states, over all its element's atoms, and its marks are the means around their 10% and 90% points. Its count includes its share of the bonds, so a formally empty shell has one too.", "Energies are from the Fermi level, and states are counted down to −17 eV. A shell may have gaps between its marks, so its centre is a mean and needn't be a level. Weight in a distant band can pull a mark far out, and the centre too.", "Densities of states are of both spins, and are converged to about 5%, except beside narrow peaks and in dips. Those at the Fermi level are averaged over about 0.1 eV, so beside a steep edge they take in its tail.", "The rest of the states lies in shells that aren't named, such as most elements' outer s, or in no orbital, as between the atoms. Most metals' empty p shells aren't projected on, so their neighbours' counts and shares take in part of that weight.", "These states are calculated without spin–orbit coupling, which would split Te 5p.", "The remaining notes are on the crystal's structure and ground state.", "r²SCAN+rVV10 can give a metal moments that are too large, or that the real one lacks, and can choose the wrong order."], "structure": {"cell": {"a": 14.841, "b": 3.9, "c": 6.665, "beta": 111.38}, "sites": [["Ga", "2a", 0, 0, 0], ["V", "4i", 0.2604, 0, 0.3052], ["Te", "4i", 0.1192, 0, 0.4679], ["Te", "4i", 0.3499, 0, 0.9981]], "relaxed_in": "r²SCAN+rVV10", "starting_structure": "a calculated one from the Alexandria database"}, "values": {"filled_shells": {"Ga 4s": {"electrons_per_atom": 1.6, "centre_eV": -4.86, "lower_mark_eV": -9.1, "upper_mark_eV": -0.5}, "Ga 4p": {"electrons_per_atom": 1.6, "centre_eV": null, "lower_mark_eV": null, "upper_mark_eV": -1.5}, "V 3d": {"electrons_per_atom": 3.8, "centre_eV": -1.58, "lower_mark_eV": -3.9, "upper_mark_eV": -0.5}, "Te 5s": {"electrons_per_atom": 1.8, "centre_eV": -11.31, "lower_mark_eV": -12.2, "upper_mark_eV": -8.4}, "Te 5p": {"electrons_per_atom": 4.4, "centre_eV": -2.9, "lower_mark_eV": -5.2, "upper_mark_eV": -1.1}}, "states_at_the_fermi_level_per_eV_per_atom": 0.34, "mean_states_per_eV_per_atom_in_ranges_from_the_fermi_level": {"−1.5 to 0 eV": 0.7, "−0.3 to 0 eV": 0.35, "0 to 0.3 eV": 0.32, "0 to 1.5 eV": 0.46}, "shares_at_the_fermi_level_percent": {"V 3d": 47, "Te 5p": 33, "Ga 4s": 13, "Te 5s": 3, "Ga 4p": 2, "the rest": 3}, "states_at_the_fermi_level_per_eV_per_atom_of_its_element": {"Ga 4s": 0.3, "Ga 4p": 0.055, "V 3d": 0.55, "Te 5s": 0.016, "Te 5p": 0.19}}, "ground_state": {"method": "r²SCAN+rVV10", "program": "our DFT code", "energy_above_hull_meV_per_atom": 105, "magnetic_order": "antiferromagnetic"}, "notes_on_the_results": {"notes": ["Part of Ga 4p lies far down, among the s bands, which pull its lower mark down to −11.7 eV, and can pull its centre too, which comes out at −5.18 eV, so neither is given as a value.", "Within 1.5 eV of the Fermi level the density of states, per eV and atom and averaged over about 0.1 eV, is highest (1.05) at −0.70 eV. It stays above half of that from −1.23 to −0.33 eV. Within 1.5 eV of the Fermi level it is lowest (0.14) at +0.35 eV."]}, "run_times": {"this_property": ["Our DFT code, r²SCAN+rVV10 single point with density of states (14 atoms, 162 k-points, 850-point k-mesh for the density of states, spin-polarised): 77 s on 16 vCPUs (AMD EPYC)."]}}